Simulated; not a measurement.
{"formula": "LaY3Au2", "space_group": "Pmc2_1", "property": "electric field gradients and quadrupole couplings", "method": {"name": "r²SCAN", "program": "dft", "known_error": "These runs use's own PAW data, which differ from the ground state's."}, "notes": ["The gradients are for atoms at rest. Vzz is the tensor's principal value of largest size. A coupling is the size of eQVzz/h, for the isotope's tabulated quadrupole moment Q (Stone, IAEA, INDC(NDS)-0833, 2021). A site's number counts its element's sites in the structure's order.", "Spin–orbit coupling is left out, which can move the gradients at and beside Au. In our tests it moved some heavy elements' by next to nothing, and Bi's in Bi₂Se₃ by over half."], "caution": "Some of these results are doubtful; see the notes after them.", "values": {"sites": {"La": {"Vzz_1e21_V_per_m2": -4.83, "asymmetry": 0.87, "isotope": "139La", "quadrupole_coupling_size_MHz": 24.1, "highest_NQR_line_MHz": 4.74}, "Y1": {"Vzz_1e21_V_per_m2": 4.69, "asymmetry": 0.26}, "Y2": {"Vzz_1e21_V_per_m2": -4.42, "asymmetry": 0.09}, "Y3": {"Vzz_1e21_V_per_m2": -3.23, "asymmetry": 0.13}, "Au1": {"Vzz_1e21_V_per_m2": -23.7, "asymmetry": 0.64, "Vzz_axis": "along a", "isotope": "197Au", "quadrupole_coupling_size_MHz": 314, "highest_NQR_line_MHz": 167}, "Au2": {"Vzz_1e21_V_per_m2": 14.7, "asymmetry": 0.39, "Vzz_axis": "along c (towards a neighbouring Y)", "isotope": "197Au", "quadrupole_coupling_size_MHz": 195, "highest_NQR_line_MHz": 99.7}}}, "structure": {"cell": {"a": 5.022, "b": 9.059, "c": 7.233}, "sites": [["La", "2a", 0, 0.0787, 0], ["Y", "2a", 0, 0.3374, 0.3617], ["Y", "2b", 0.5, 0.1692, 0.656], ["Y", "2b", 0.5, 0.4288, 0.0196], ["Au", "2a", 0, 0.3523, 0.7583], ["Au", "2b", 0.5, 0.1623, 0.2565]], "relaxed_in": "r²SCAN", "starting_structure": "a calculated one from the Alexandria database"}, "ground_state": {"method": "r²SCAN", "program": "dft", "energy_above_hull_meV_per_atom": 19, "magnetic_order": "none"}, "notes_on_the_results": {"notes": ["By Löwdin's projections in the DFT code, Au1's d orbitals hold 9.50 electrons, and dxy + dx²−y² − (dxz + dyz)/2 − dz² is 0.00, with z along the axis of Vzz; Au2's d orbitals hold 9.50 electrons, and dxy + dx²−y² − (dxz + dyz)/2 − dz² is 0.00, with z along the axis of Vzz. These counts move charge from anions to cations, so they compare only between sites with like neighbours, and to about 0.03 electron. A positive imbalance makes Vzz more positive, but uneven p orbitals, which aren't counted, often outweigh it.", "The gradient at Au1 and Au2 is less sure than the known error says. Those of linear gold(I) were 11 to 38% too small, and those of square-planar gold(III) up to 1.9 mm/s off, most of all where the measured one is near zero.", "At La, Y1, Y2 and Y3, a coarser mesh of k-points may change the gradient by up to a quarter, or by 0.04 × 10²¹ V/m² where it is small.", "Where the asymmetry is near 1, Vzz's sign and axis say little."]}, "run_times": {"this_property": ["r²SCAN single point with electric field gradients (12 atoms, 540 k-points): 4.1 min on 4 vCPUs (Intel Xeon).", "r²SCAN single point with electric field gradients on a coarser k-mesh as a check (12 atoms, 280 k-points): 2.8 min on 4 vCPUs (Intel Xeon).", "r²SCAN single point (12 atoms, 280 k-points): 22 s on 16 vCPUs (AMD EPYC).", "Together these used 33 vCPU-minutes."]}}